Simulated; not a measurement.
{"formula": "AgVOF4", "space_group": "P2_1/c", "property": "orbital make-up of the electronic states", "method": {"name": "r²SCAN, with Löwdin's projections of the states", "program": "our DFT code", "known_error": "In our tests on 61 crystals, our DFT code and VASP agreed within 0.05 eV on a centre and 1 point on a share nine times in ten, but another choice of orbitals often changes a share by 10 to 60% of itself, and typically moves a centre by 0.1 eV, or by 0.3 for an early metal's d and 0.7 for a metal's p."}, "notes": ["Our DFT code projects the states on free atoms' orbitals, made orthogonal by Löwdin's method, and our own script averages over energy, so counts and shares are approximate.", "A shell's centre is the mean energy of the middle 80% of its filled states, over all its element's atoms, and its marks are the means around their 10% and 90% points. Its count includes its share of the bonds, so a formally empty shell has one too.", "What a shell has below the lowest energy that is counted, as in the 2s bands of N, O and F, is left out, so its count can be short.", "Energies are from the valence-band top, and states are counted down to −12 eV. A shell may have gaps between its marks, so its centre is a mean and needn't be a level. Weight in a distant band can pull a mark far out, and the centre too.", "The shares of the highest filled and the lowest empty state are means over any states that are degenerate with them. Those within 0.3 eV can differ, since a flatter band nearby can outweigh that state.", "The rest of the states lies in shells that aren't named, such as most elements' outer s, or in no orbital, as between the atoms. Most metals' empty p shells aren't projected on, so their neighbours' counts and shares take in part of that weight.", "The remaining notes are on the crystal's structure and ground state.", "r²SCAN puts Cu's and Ag's filled d levels too high, so such a compound's gap is typically 1 to 2 eV too narrow, and can close."], "caution": "The crystal's structure or ground state is in some doubt; see the notes after the results.", "values": {"filled_shells": {"Ag 4d": {"electrons_per_atom": 9.9, "centre_eV": -0.66, "lower_mark_eV": -2.4, "upper_mark_eV": -0.2}, "V 3d": {"electrons_per_atom": 2.7, "centre_eV": -4.79, "lower_mark_eV": -5.8, "upper_mark_eV": -1.9}, "O 2p": {"electrons_per_atom": 4.5, "centre_eV": -3.38, "lower_mark_eV": -4.9, "upper_mark_eV": -1.9}, "F 2p": {"electrons_per_atom": 5.5, "centre_eV": -3.99, "lower_mark_eV": -5.7, "upper_mark_eV": -2.4}}, "shares_within_0.3_eV_of_the_valence_band_top_percent": {"Ag 4d": 81, "F 2p": 11, "O 2p": 4, "V 3d": 3, "the rest": 2}, "shares_within_0.3_eV_of_the_conduction_band_bottom_percent": {"V 3d": 78, "F 2p": 18, "Ag 4d": 1, "the rest": 3}, "shares_of_the_highest_filled_state_percent": {"Ag 4d": 78, "F 2p": 14, "O 2p": 6, "V 3d": 1, "the rest": 1}, "shares_of_the_lowest_empty_state_percent": {"V 3d": 79, "F 2p": 17, "the rest": 4}}, "structure": {"cell": {"a": 5.439, "b": 4.912, "c": 13.811, "beta": 98.48}, "sites": [["Ag", "4e", 0.1739, -0.0317, 0.4159], ["V", "4e", 0.3412, -0.0018, 0.1419], ["O", "4e", 0.1693, 0.7036, 0.5712], ["F", "4e", 0.1163, 0.2126, 0.1878], ["F", "4e", 0.3894, 0.2217, 0.5599], ["F", "4e", 0.3507, 0.1094, 0.8717], ["F", "4e", 0.3809, 0.6748, 0.7592]], "relaxed_in": "r²SCAN", "starting_structure": "a calculated one from the Materials Project"}, "ground_state": {"method": "r²SCAN", "program": "our DFT code", "energy_above_hull_meV_per_atom": 0, "magnetic_order": "none"}, "notes_on_the_results": {"notes": ["The remaining notes are on the crystal's structure and ground state.", "The crystal's relaxation moved far from the starting structure."]}, "run_times": {"this_property": ["Our DFT code, r²SCAN single point with density of states (28 atoms, 75 k-points, 484-point k-mesh for the density of states): 39 s on 16 vCPUs (AMD EPYC)."]}}